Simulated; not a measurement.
{"material": "amorphous SiO₂/largely crystalline HfO₂ with an oxide layer of 75% Mo and 25% Gd", "family": "dipole layers between amorphous silica and largely crystalline hafnia", "design": {"dopant": "Mo", "codopant": "Gd", "share": 25}, "added_cations_1e14_per_cm2": {"Gd": 1.81, "Mo": 5.44}, "method": "Learned potentials made this structure. NEP89 quenched the two films, and PET-MAD relaxed them, and then, with every mass set to 25 u, melted the middle of the stack at 5000 K, held it at 3200 K for 4.5 ps, cooled it to 1400 K in 9 ps and then to 100 K, and relaxed it. r²SCAN in VASP at 420 eV (PAW, Γ point, dipole correction) then relaxed it for up to 12 steps, towards 0.12 eV/Å. Atoms tagged 0 stayed where the potentials put them, and those tagged 2 moved as one body. A threshold shift is the vacuum step of a blank, which is the same stack with a layer of HfO₂, less this stack's. The learned potential is poor for open 4f shells, so it melted Y in place of Gd, and only the DFT relaxation tells the two apart. There Gd is trivalent, with its 4f electrons held in the core, so their levels are left out of the gap. Our DFT code has no PAW file of Eu, Gd or Yb with 4f in the core, so VASP calculated these cells. The undoped ones are our DFT code's.", "check_against_measurements": "This method missed its check: for six elements, differences between mean shifts were 0.32 V off, where 0.25 was allowed and predicting no change gives 0.44. That supports a large change's direction, and not its size. The other quantities are unchecked. Measured with Gd alone, in other stacks: about −0.35 V from a cap of unknown dose, though +0.11 V without the gate's silicon overlayer (Caraveo-Frescas et al., Applied Physics Letters, 2012). No measured shift was compared for Mo.", "limits": "There is no silicon channel, gate metal or fixed charge, and the layer was put at the interface by hand. The potentials have no explicit long-range electrostatics. PET-MAD's energies favour large dipoles more than r²SCAN's do, so it probably exaggerates differences between layers. The slab's free faces can set its gap. The melt's height is fixed by an assumed volume for each oxide, which the added thickness mostly repeats.", "note": "This is one small glass. Its step scatters from glass to glass by 0.6 to 1.2 V, depending on the layer, so only the mean of many is a prediction. A state's shares are of its weight inside VASP's PAW spheres, and another division would give other shares.", "zero_of_the_shifts": "The blank only adds HfO₂ to HfO₂, which should shift nothing, yet its vacuum step lies 0.26 ± 0.05 V from that of the stack with no layer, for an unknown cause. So the zero of these shifts is unsure by about that much, and those from the blank were mostly more negative than the measured ones.", "threshold_shift_of_all_cells_V": {"mean": -0.372, "standard_error": 0.076, "cells": 127, "mean_from_the_stack_with_no_layer": -0.111}, "r2SCAN": {"vacuum_step_hafnia_less_silica_eV": -1.624, "slab_gap_eV": 1.879, "highest_filled_state_shares": {"Si": 0.01, "O": 0.97, "Hf": 0.0, "Gd": 0.01, "Mo": 0.0}, "lowest_empty_state_shares": {"Si": 0.01, "O": 0.25, "Hf": 0.02, "Gd": 0.0, "Mo": 0.71}, "threshold_shift_V": -0.289, "largest_force_left_eV_per_angstrom": 0.477, "dopants": {"Gd": {"effective_coordination_number": 5.11, "oxygen_bond_angstrom": 2.243, "share_of_its_oxygens_on_Si": 0.2, "share_of_its_oxygens_on_Hf": 0.5}, "Mo": {"effective_coordination_number": 4.27, "oxygen_bond_angstrom": 1.803, "share_of_its_oxygens_on_Si": 0.26, "share_of_its_oxygens_on_Hf": 0.48}}, "Si_O_Si_bridges": 42, "oxygens_on_one_Si": 12, "O_O_bonds": 0}, "structure_from_the_learned_potentials": {"cell_angstrom": [10.5, 10.5, 31.0], "elements": "Si Si O O O O Si Si O Si Si Si O O Si O O O O O Si Si Si O Si Si O O Si Si O Si O O O O O Si Si O O O O O O O O O O O Si O Si O O O Si O O O Si O O O O O O O O Si Si O O O O O O O O Hf Hf O Hf Hf O O Hf O O Hf Hf O O O Hf O O O O O O O Hf O O Hf Hf Hf Hf O O Hf Hf O O O Hf Hf O O O O O O Hf O O Hf Hf O O O O Hf O O Hf O O O Hf O Hf O O O O Gd Mo Mo O O O O O O O Mo O O O O O Mo O O O O O Gd Mo O Mo", "tags": "01010001011101111101010101100000111011110001101110110101101000011001101012222211222222211221121212121111111222211221222111212212121221111122111111111111111111111111111111111", "positions_angstrom": [[0.085, 1.847, 6.565], [1.109, 8.272, 9.636], [5.733, 1.923, 9.228], [1.36, 4.382, 10.963], [9.48, 2.924, 5.934], [9.494, 8.159, 6.505], [8.336, 3.964, 6.561], [0.798, 0.232, 11.528], [6.788, 7.422, 6.275], [4.297, 2.591, 13.052], [6.108, 1.777, 10.862], [3.458, 8.015, 14.036], [6.843, 3.628, 5.986], [3.492, 5.808, 10.992], [4.368, 7.091, 11.354], [3.156, 3.633, 12.59], [5.712, 6.528, 11.98], [9.679, 0.196, 11.685], [8.656, 5.58, 6.456], [8.912, 0.995, 16.012], [0.212, 9.227, 6.856], [0.397, 3.155, 11.406], [4.4, 2.756, 8.832], [9.675, 3.488, 10.388], [8.275, 7.118, 6.937], [8.775, 7.69, 9.982], [1.415, 9.415, 10.784], [4.267, 8.167, 5.494], [3.259, 9.254, 6.244], [3.869, 7.798, 8.612], [1.657, 8.867, 6.133], [5.261, 3.991, 6.247], [3.098, 8.278, 18.76], [7.157, 7.602, 13.836], [7.875, 2.671, 13.945], [4.216, 2.88, 5.622], [3.549, 7.983, 12.422], [4.44, 7.354, 18.524], [7.207, 6.592, 12.541], [3.626, 3.396, 10.048], [1.594, 2.156, 6.016], [10.28, 0.24, 6.369], [2.362, 7.375, 9.04], [4.684, 7.936, 10.004], [6.976, 0.45, 11.217], [8.092, 7.309, 8.557], [8.561, 1.359, 9.484], [1.084, 1.777, 15.151], [6.894, 3.1, 11.415], [3.715, 9.208, 7.814], [7.011, 3.586, 12.991], [8.498, 9.266, 9.948], [5.203, 6.975, 6.173], [7.606, 5.107, 13.031], [8.313, 3.641, 8.141], [7.623, 7.024, 16.339], [8.453, 0.212, 10.6], [0.012, 2.103, 8.167], [10.37, 7.323, 10.077], [4.516, 6.73, 7.613], [3.172, 1.799, 6.293], [5.078, 5.465, 5.547], [3.427, 1.845, 7.904], [10.266, 5.31, 14.996], [8.132, 7.047, 11.306], [3.462, 0.288, 5.736], [4.916, 3.97, 7.859], [5.491, 3.523, 13.583], [4.774, 1.648, 11.806], [9.313, 2.744, 9.035], [2.934, 4.33, 11.152], [0.502, 9.185, 8.475], [0.738, 9.654, 20.943], [4.337, 4.252, 23.694], [1.861, 2.496, 25.451], [4.67, 6.001, 25.505], [9.92, 2.494, 25.506], [1.861, 5.999, 25.452], [1.308, 9.756, 15.656], [1.438, 9.365, 19.113], [3.227, 9.498, 23.978], [7.11, 9.5, 25.45], [5.815, 7.747, 25.08], [0.563, 4.244, 25.081], [4.337, 0.749, 23.694], [1.81, 7.749, 23.493], [0.562, 7.745, 25.08], [0.026, 7.939, 19.176], [3.654, 1.638, 14.195], [0.566, 0.744, 25.081], [8.478, 9.497, 23.978], [6.057, 3.722, 19.733], [5.08, 10.39, 18.329], [9.59, 0.746, 23.693], [1.145, 4.566, 21.555], [7.06, 7.745, 23.493], [3.041, 1.133, 16.761], [1.861, 9.496, 25.451], [9.046, 4.022, 20.108], [7.111, 6.0, 25.453], [5.568, 2.238, 17.424], [3.234, 9.803, 21.829], [7.415, 4.298, 21.288], [5.51, 1.066, 20.606], [1.811, 4.69, 19.615], [6.656, 7.433, 21.37], [9.622, 2.325, 19.338], [3.226, 6.001, 23.979], [5.812, 0.747, 25.081], [4.669, 9.497, 25.505], [7.108, 2.496, 25.45], [4.582, 9.816, 20.357], [10.028, 10.049, 16.581], [9.92, 5.995, 25.503], [1.81, 4.248, 23.495], [4.72, 7.192, 14.647], [8.476, 2.494, 23.979], [8.477, 5.996, 23.978], [4.667, 2.501, 25.506], [5.351, 7.924, 19.775], [8.175, 0.956, 19.513], [8.119, 3.023, 17.641], [9.587, 4.243, 23.694], [5.698, 5.608, 21.3], [3.227, 2.5, 23.978], [7.06, 0.747, 23.494], [8.004, 2.438, 21.893], [5.812, 4.249, 25.082], [8.764, 7.344, 18.095], [7.057, 4.249, 23.495], [8.19, 6.077, 21.909], [1.81, 0.75, 23.493], [9.588, 7.746, 23.691], [4.109, 4.552, 20.329], [5.973, 4.637, 16.564], [2.966, 5.482, 21.717], [7.261, 0.585, 21.357], [3.563, 2.938, 19.006], [4.338, 7.749, 23.692], [9.92, 9.495, 25.505], [1.971, 0.981, 21.424], [0.503, 2.31, 20.825], [9.907, 8.029, 21.168], [8.608, 9.476, 21.902], [5.189, 7.62, 17.131], [8.171, 7.754, 20.024], [10.016, 7.72, 13.621], [7.148, 0.619, 17.377], [0.314, 6.97, 14.895], [6.755, 4.162, 17.975], [6.428, 9.541, 15.694], [4.213, 5.786, 18.824], [0.339, 3.014, 17.74], [10.078, 5.691, 17.918], [0.008, 3.107, 12.929], [0.327, 0.259, 18.224], [2.826, 0.452, 19.575], [4.071, 1.473, 18.099], [10.233, 7.848, 16.409], [7.464, 5.699, 18.537], [2.112, 7.175, 14.515], [0.252, 6.248, 21.554], [2.055, 5.141, 16.729], [2.209, 0.531, 14.656], [8.44, 9.287, 17.603], [3.501, 9.533, 14.524], [3.016, 2.624, 21.813], [6.061, 9.354, 21.655], [1.49, 0.17, 13.028], [9.691, 2.982, 14.847], [6.269, 7.834, 15.521], [1.124, 1.71, 10.951], [1.005, 4.675, 17.969]]}, "structure_after_r2SCAN": {"cell_angstrom": [10.5, 10.5, 31.0], "elements": "Si Si O O O O Si Si O Si Si Si O O Si O O O O O Si Si Si O Si Si O O Si Si O Si O O O O O Si Si O O O O O O O O O O O Si O Si O O O Si O O O Si O O O O O O O O Si Si O O O O O O O O Hf Hf O Hf Hf O O Hf O O Hf Hf O O O Hf O O O O O O O Hf O O Hf Hf Hf Hf O O Hf Hf O O O Hf Hf O O O O O O Hf O O Hf Hf O O O O Hf O O Hf O O O Hf O Hf O O O O Gd Mo Mo O O O O O O O Mo O O O O O Mo O O O O O Gd Mo O Mo", "tags": "01010001011101111101010101100000111011110001101110110101101000011001101012222211222222211221121212121111111222211221222111212212121221111122111111111111111111111111111111111", "positions_angstrom": [[0.085, 1.847, 6.565], [1.111, 8.264, 9.635], [5.733, 1.923, 9.228], [1.426, 4.322, 10.956], [9.48, 2.924, 5.934], [9.494, 8.159, 6.505], [8.336, 3.964, 6.561], [0.886, 0.135, 11.698], [6.788, 7.422, 6.275], [4.365, 2.613, 12.991], [6.137, 1.748, 10.835], [3.653, 7.952, 13.979], [6.843, 3.628, 5.986], [3.472, 5.891, 10.942], [4.438, 7.113, 11.299], [3.354, 3.791, 12.588], [5.755, 6.47, 11.898], [9.746, 0.213, 11.756], [8.656, 5.58, 6.456], [8.994, 1.058, 15.851], [0.212, 9.227, 6.856], [0.52, 3.06, 11.433], [4.4, 2.756, 8.832], [9.761, 3.367, 10.439], [8.275, 7.118, 6.937], [8.817, 7.651, 9.962], [1.414, 9.35, 10.832], [4.267, 8.167, 5.494], [3.259, 9.254, 6.244], [3.869, 7.798, 8.612], [1.657, 8.867, 6.133], [5.261, 3.991, 6.247], [3.51, 8.449, 18.645], [7.342, 7.575, 13.67], [8.076, 2.621, 13.818], [4.216, 2.88, 5.622], [3.679, 8.048, 12.375], [4.774, 7.44, 18.35], [7.256, 6.503, 12.445], [3.687, 3.428, 10.063], [1.594, 2.156, 6.016], [10.28, 0.24, 6.369], [2.362, 7.375, 9.04], [4.741, 7.964, 9.962], [7.02, 0.444, 11.235], [8.092, 7.309, 8.557], [8.583, 1.34, 9.51], [0.944, 1.294, 15.22], [6.894, 3.088, 11.387], [3.715, 9.208, 7.814], [7.101, 3.505, 12.97], [8.572, 9.229, 10.062], [5.203, 6.975, 6.173], [7.602, 5.05, 13.024], [8.313, 3.641, 8.141], [7.925, 7.169, 16.193], [8.522, 0.203, 10.658], [0.012, 2.103, 8.167], [10.399, 7.263, 10.013], [4.516, 6.73, 7.613], [3.172, 1.799, 6.293], [5.078, 5.465, 5.547], [3.427, 1.845, 7.904], [10.43, 5.351, 14.84], [8.178, 6.879, 11.204], [3.462, 0.288, 5.736], [4.916, 3.97, 7.859], [5.624, 3.32, 13.667], [4.792, 1.631, 11.775], [9.313, 2.744, 9.035], [2.996, 4.388, 11.133], [0.502, 9.185, 8.475], [1.252, 9.911, 20.476], [4.778, 4.456, 23.33], [2.302, 2.701, 25.088], [5.111, 6.206, 25.142], [10.36, 2.698, 25.143], [2.302, 6.203, 25.089], [1.942, 9.819, 16.376], [1.886, 9.677, 18.521], [3.668, 9.702, 23.615], [7.55, 9.704, 25.087], [6.256, 7.952, 24.717], [1.004, 4.448, 24.718], [4.778, 0.954, 23.331], [2.25, 7.953, 23.129], [1.003, 7.949, 24.716], [0.454, 8.292, 18.701], [3.521, 1.67, 14.034], [1.006, 0.949, 24.718], [8.919, 9.702, 23.615], [6.521, 3.853, 19.484], [5.286, 10.512, 17.928], [10.03, 0.95, 23.33], [1.485, 4.828, 21.207], [7.501, 7.949, 23.13], [3.362, 1.516, 16.508], [2.302, 9.701, 25.088], [9.655, 4.202, 19.85], [7.552, 6.204, 25.089], [5.996, 2.437, 17.223], [3.696, 10.012, 21.506], [7.952, 4.497, 20.912], [5.921, 1.189, 20.121], [2.176, 4.812, 19.316], [7.133, 7.615, 21.043], [10.102, 2.421, 19.002], [3.667, 6.205, 23.615], [6.253, 0.952, 24.717], [5.11, 9.702, 25.142], [7.548, 2.701, 25.087], [4.969, 9.925, 20.012], [10.302, 10.251, 16.369], [10.361, 6.2, 25.14], [2.25, 4.452, 23.132], [4.938, 7.17, 14.514], [8.917, 2.699, 23.616], [8.918, 6.2, 23.615], [5.108, 2.705, 25.143], [5.803, 8.05, 19.473], [8.544, 1.194, 19.222], [8.603, 3.274, 17.324], [10.028, 4.448, 23.331], [6.175, 5.786, 20.995], [3.668, 2.704, 23.615], [7.5, 0.951, 23.131], [8.413, 2.636, 21.553], [6.253, 4.453, 24.718], [9.172, 7.484, 17.812], [7.498, 4.453, 23.132], [8.644, 6.263, 21.579], [2.251, 0.954, 23.13], [10.029, 7.951, 23.328], [4.569, 4.674, 20.215], [6.452, 4.854, 16.315], [3.361, 5.712, 21.408], [7.643, 0.785, 21.014], [3.998, 3.147, 18.805], [4.779, 7.954, 23.328], [10.36, 9.699, 25.142], [2.405, 1.162, 21.076], [0.945, 2.432, 20.514], [10.428, 8.368, 20.736], [9.08, 9.726, 21.533], [5.418, 7.692, 16.913], [8.658, 7.942, 19.716], [10.322, 7.495, 13.046], [7.41, 0.632, 17.249], [0.447, 6.986, 14.512], [7.192, 4.306, 17.73], [6.671, 9.58, 15.471], [4.555, 5.889, 18.679], [0.719, 3.23, 17.378], [10.661, 6.045, 17.514], [0.24, 3.082, 12.98], [0.461, 0.628, 18.05], [3.221, 0.655, 19.223], [4.455, 1.717, 17.856], [10.354, 8.18, 15.757], [7.929, 5.812, 18.399], [2.288, 7.173, 14.451], [0.712, 6.555, 21.128], [2.64, 5.153, 16.468], [2.46, 0.419, 14.814], [8.799, 9.406, 17.412], [3.662, 9.483, 14.538], [3.505, 2.826, 21.459], [6.514, 9.543, 21.264], [1.57, -0.1, 13.214], [9.826, 2.987, 14.868], [6.518, 7.872, 15.358], [1.292, 1.604, 11.114], [1.463, 4.851, 17.64]]}, "run_times": ["melt and quench of 2 cells with the learned potential PET-MAD, 64 runs (173 atoms): 2,677 to 6,083 s each on 4 vCPUs (AMD EPYC, Intel Xeon).", "r²SCAN relaxation in VASP, 128 runs (173 atoms): 1,698 to 10,120 s each on 16 vCPUs (AMD EPYC, Intel Xeon).", "HSE06 single point in VASP, 4 runs (173 atoms): 1,449 to 2,208 s each on 16 vCPUs (AMD EPYC, Intel Xeon)."]}